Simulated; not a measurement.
{"formula": "SrAuSi2", "space_group": "P2_1/m", "property": "Mössbauer parameters", "of": {"nucleus": "197Au"}, "method": {"name": "r²SCAN", "program": "dft", "known_error": "Those of linear gold(I) were 11 to 38% too small, and those of square-planar gold(III) up to 1.9 mm/s off, most of all where the measured one is near zero."}, "notes": ["Spin–orbit coupling is left out, which can move the gradients at and beside Au. In our tests it moved some heavy elements' by next to nothing, and Bi's in Bi₂Se₃ by over half.", "The line was fitted to shifts from −1.47 to +2.45 mm/s, so one outside that range may be further off."], "values": {"sites": {"Au": {"isomer_shift_mm_per_s": null, "quadrupole_splitting_mm_per_s": 1.82, "Vzz_1e21_V_per_m2": 15.9, "asymmetry": 0.71, "Vzz_axis": "along b"}}}, "structure": {"cell": {"a": 4.502, "b": 4.034, "c": 9.429, "beta": 100.84}, "sites": [["Sr", "2e", 0.0793, 0.25, 0.2015], ["Au", "2e", 0.3832, 0.25, 0.6608], ["Si", "2e", 0.467, 0.25, 0.9307], ["Si", "2e", 0.8173, 0.25, 0.5116]], "relaxed_in": "r²SCAN", "starting_structure": "a calculated one from the Alexandria database"}, "ground_state": {"method": "r²SCAN", "program": "dft", "energy_above_hull_meV_per_atom": 87, "magnetic_order": "none"}, "notes_on_the_results": {"notes": ["The parameters are for atoms at rest. Velocities are for the γ ray of 77.3 keV. The splitting has the sign of eQVzz, for the ground level's tabulated quadrupole moment Q of +547 mb (Stone, IAEA, INDC(NDS)-0833, 2021).", "At Au the isomer shift comes out as +3.25 mm/s.", "By Löwdin's projections in the DFT code, Au's d orbitals hold 9.55 electrons, and dxy + dx²−y² − (dxz + dyz)/2 − dz² is −0.01, with z along the axis of Vzz. These counts move charge from anions to cations, so they compare only between sites with like neighbours, and to about 0.03 electron. A positive imbalance makes Vzz more positive, but uneven p orbitals, which aren't counted, often outweigh it.", "The isomer shift is against a source in Pt, from the density at the nucleus by a straight line that is fitted to the measured shifts of 12 sites. It misses those by nearly a fifth of their range, so the shift isn't given as a value."]}, "run_times": {"this_property": ["r²SCAN single point with electric field gradients (8 atoms, 2,310 k-points): 2.4 min on 4 vCPUs (Intel Xeon).", "r²SCAN single point with electric field gradients on a coarser k-mesh as a check (8 atoms, 1,170 k-points): 78 s on 4 vCPUs (Intel Xeon).", "r²SCAN single point (8 atoms, 528 k-points): 10 s on 16 vCPUs (AMD EPYC).", "Together these used 17 vCPU-minutes."]}}